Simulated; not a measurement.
{"material": "amorphous Si₀.₉Al₀.₁O₁.₄₂N₀.₃₅ on Si₃Ge", "family": "amorphous insulators on silicon, germanium and other cubic channels", "design": {"channel": "Si3Ge", "host": "Si", "guest": "Al", "share": 0.1, "nitrogen": 0.2}, "what": "one periodic stack of amorphous Si₀.₉Al₀.₁O₁.₄₂N₀.₃₅ and Si₃Ge(001), with two interfaces", "formula": "Al5Ge24N21O82Si109", "method": "A stack is periodic, with two abrupt interfaces on Si₃Ge(001), and has no native oxide, interlayer, hydrogen or fixed charge. The insulator has just enough extra anions to take the electrons of the faces' cut bonds. The channel is an unstrained, ordered cell of eight atoms, and not a random alloy. The insulator was melted and quenched between the faces by the learned potential PET-MAD, with every mass set to 25 u, under restraints that keep the channel whole, its back bonds free of anions, the anions apart and the film unpolarised. Then r²SCAN relaxed it for up to about eight steps at one k-point, with the channel's inner planes held, and lined up the two sides by the potentials at their atoms. The insulator's edges are medians over 6 cells of the glass alone, which PET-MAD quenched and r²SCAN relaxed. They are from PBE0 with 1/ε∞ of exact exchange, in one snapshot of PET-MAD's zero-point and 300 K vibrations. The channel's edges are HSE06's at r²SCAN's lattice, with the valence edge raised as spin–orbit coupling raises r²SCAN's. The code is our DFT code, but for the channel's lattice and spin–orbit shift and the glass's ε∞, which are VASP's.", "check_against_measurements": {"summary": "This method failed its check, against internal photoemission from one group on 12 channels and photoemission from seven groups on silicon. Between channels, a change in the insulator's conduction edge over the channel's valence edge was 0.68 eV off (root mean square), where 0.5 was allowed and predicting no change gives 0.70. A change of insulator was 0.69 eV off for electrons, against 0.64, and 0.87 for holes, against 0.92. Without silica, both were about twice as far off as predicting no change. Against internal photoemission, the conduction edges of insulators other than silica lay 0.5 eV too low on silicon, on average, and 0.5 eV too high on germanium. Barriers for holes were 0.7 eV too high on average, and Al₂O₃'s and HfO₂'s on silicon 0.9 to 2.3 eV too high. Nine of the alloy channels weren't compared, SiGe among them. The channel's gap, which the barrier for electrons subtracts, is unchecked, as are the density, the permittivity and the bonds.", "properties": {}}, "caveats": ["The potential feels no long-range field, and it sets where the ions near the interface end up, and so the interface's dipole. Melting eight pairs again in r²SCAN moved their mean barriers by up to 0.7 eV, and the standard errors leave that out.", "A stack has a gap if r²SCAN gives it over 0.3 eV at its one k-point. The others are averaged in, and the mean is unsound if they are the majority.", "By our own rule, a cell is partly crystallised if its cations' strongest Bragg peak is over half a perfect crystal's. Glassy ones have 0.15 to 0.4 of it, and some lie between.", "The hybrid's gaps of these glasses can miss those of real films by about 2 eV either way. Silica's is 9.9 eV against a measured 8.9 (Afanas'ev and Stesmans, 2000)."], "against_photoemission": "This very pair wasn't compared. In the check's SiO₂ on Si, the insulator's conduction edge over the channel's valence edge is 0.11 eV below the median of 3 series of measurements (whose values span 0.2 eV), and the barrier for holes is 1.13 eV above the median of 5 series of measurements (whose values span 0.5 eV). Nitrogen moves the valence edge, and this design may miss by another amount.", "this_stack": {"electron_barrier_ev": 3.323, "hole_barrier_ev": 2.981, "r2scan_gap_at_one_k_point_ev": 0.59}, "mean_of_all_stacks": {"electron_barrier_ev": null, "hole_barrier_ev": null, "percent_with_a_gap": 40.0}, "partly_crystallised": false, "strongest_bragg_peak_of_the_cations": 0.248, "mean_atom_of_the_channel_faces": {"bonds_to_insulator_anions": 1.875, "bonds_to_insulator_cations": 0.0, "bonds_along_the_face": 0.0, "share_with_under_four_bonds": 0.125}, "largest_force_left_ev_angstrom": 0.127, "quench_ps": 13.8, "structure_from_learned_potential": {"lattice_angstrom": [[10.99, 0.0, 0.0], [0.0, 10.99, 0.0], [0.0, 0.0, 33.651]], "sites_fractional": [["Si", 0.0034, 0.004, 0.3974], ["Si", 0.1819, 0.2305, 0.4082], ["Si", 0.0148, 0.5357, 0.4075], ["Si", 0.225, 0.7095, 0.412], ["Si", 0.5298, 0.0298, 0.4095], ["Si", 0.747, 0.2188, 0.4104], ["Si", 0.5174, 0.5183, 0.4152], ["Si", 0.7246, 0.7344, 0.4103], ["Ge", 0.1127, 0.3856, 0.3657], ["Si", 0.3715, 0.1403, 0.3749], ["Ge", 0.128, 0.8553, 0.3682], ["Si", 0.3723, 0.6125, 0.3706], ["Ge", 0.6263, 0.3707, 0.3744], ["Si", 0.8689, 0.1238, 0.3622], ["Ge", 0.6179, 0.8766, 0.3689], ["Si", 0.8727, 0.6376, 0.3686], ["Si", 0.9956, 0.2511, 0.3248], ["Ge", 0.2562, 0.0009, 0.3299], ["Si", 0.9974, 0.7479, 0.3255], ["Ge", 0.2527, 0.4984, 0.3257], ["Si", 0.4984, 0.2524, 0.3298], ["Ge", 0.7445, 0.9944, 0.3247], ["Si", 0.492, 0.7459, 0.3285], ["Ge", 0.7502, 0.4979, 0.3293], ["Si", 0.1236, 0.1264, 0.2858], ["Si", 0.3764, 0.3736, 0.2858], ["Si", 0.1236, 0.6264, 0.2858], ["Si", 0.3764, 0.8736, 0.2858], ["Si", 0.6236, 0.1264, 0.2858], ["Si", 0.8764, 0.3736, 0.2858], ["Si", 0.6236, 0.6264, 0.2858], ["Si", 0.8764, 0.8736, 0.2858], ["Si", 0.9986, 0.0014, 0.2458], ["Si", 0.2514, 0.2486, 0.2458], ["Si", 0.9986, 0.5014, 0.2458], ["Si", 0.2514, 0.7486, 0.2458], ["Si", 0.4986, 0.0014, 0.2458], ["Si", 0.7514, 0.2486, 0.2458], ["Si", 0.4986, 0.5014, 0.2458], ["Si", 0.7514, 0.7486, 0.2458], ["Ge", 0.1236, 0.3736, 0.205], ["Si", 0.3764, 0.1264, 0.205], ["Ge", 0.1236, 0.8736, 0.205], ["Si", 0.3764, 0.6264, 0.205], ["Ge", 0.6236, 0.3736, 0.205], ["Si", 0.8764, 0.1264, 0.205], ["Ge", 0.6236, 0.8736, 0.205], ["Si", 0.8764, 0.6264, 0.205], ["Si", 0.9986, 0.2486, 0.1633], ["Ge", 0.2514, 0.0014, 0.1633], ["Si", 0.9986, 0.7486, 0.1633], ["Ge", 0.2514, 0.5014, 0.1633], ["Si", 0.4986, 0.2486, 0.1633], ["Ge", 0.7514, 0.0014, 0.1633], ["Si", 0.4986, 0.7486, 0.1633], ["Ge", 0.7514, 0.5014, 0.1633], ["Si", 0.1236, 0.1264, 0.1225], ["Si", 0.3764, 0.3736, 0.1225], ["Si", 0.1236, 0.6264, 0.1225], ["Si", 0.3764, 0.8736, 0.1225], ["Si", 0.6236, 0.1264, 0.1225], ["Si", 0.8764, 0.3736, 0.1225], ["Si", 0.6236, 0.6264, 0.1225], ["Si", 0.8764, 0.8736, 0.1225], ["Si", 0.0002, 0.006, 0.0823], ["Si", 0.2484, 0.2494, 0.083], ["Si", 0.0033, 0.5004, 0.0814], ["Si", 0.2511, 0.7464, 0.0823], ["Si", 0.5048, 0.9964, 0.0827], ["Si", 0.7565, 0.2461, 0.0818], ["Si", 0.4989, 0.5069, 0.0808], ["Si", 0.7476, 0.75, 0.0801], ["Ge", 0.1321, 0.3766, 0.0398], ["Si", 0.382, 0.1276, 0.0464], ["Ge", 0.132, 0.8819, 0.0431], ["Si", 0.3787, 0.636, 0.0384], ["Ge", 0.6196, 0.3658, 0.0422], ["Si", 0.8883, 0.1347, 0.039], ["Ge", 0.6175, 0.872, 0.0358], ["Si", 0.8864, 0.6343, 0.0406], ["Si", 0.9932, 0.2812, 0.9946], ["Ge", 0.3079, 0.9637, 0.0064], ["Si", 0.991, 0.7847, 0.0013], ["Ge", 0.3001, 0.4642, 0.9988], ["Si", 0.4872, 0.2469, 0.0], ["Ge", 0.7698, 0.9936, 0.9986], ["Si", 0.4741, 0.7744, 0.9865], ["Ge", 0.774, 0.4794, 0.0056], ["O", 0.1085, 0.9629, 0.5603], ["Si", 0.0441, 0.7309, 0.9149], ["O", 0.1532, 0.6488, 0.8986], ["Al", 0.416, 0.4613, 0.7629], ["Si", 0.2638, 0.0955, 0.856], ["Si", 0.5264, 0.7015, 0.7426], ["O", 0.3529, 0.9603, 0.5912], ["N", 0.1067, 0.6313, 0.4378], ["N", 0.3988, 0.3511, 0.9809], ["O", 0.2174, 0.4503, 0.8775], ["O", 0.9118, 0.5766, 0.6965], ["N", 0.3066, 0.5706, 0.7917], ["N", 0.736, 0.7285, 0.549], ["O", 0.3362, 0.1996, 0.5795], ["O", 0.1125, 0.7894, 0.5008], ["Si", 0.3926, 0.0929, 0.6066], ["O", 0.9145, 0.1388, 0.7419], ["N", 0.3195, 0.1597, 0.4799], ["Si", 0.0514, 0.3616, 0.6302], ["O", 0.8954, 0.7118, 0.7667], ["O", 0.0419, 0.9651, 0.7602], ["O", 0.3498, 0.9065, 0.5076], ["N", 0.0963, 0.3987, 0.584], ["Si", 0.918, 0.8557, 0.6616], ["Si", 0.3939, 0.97, 0.9223], ["O", 0.5823, 0.8955, 0.6286], ["Si", 0.9568, 0.4417, 0.6874], ["O", 0.9785, 0.5168, 0.8456], ["O", 0.0651, 0.2471, 0.9545], ["O", 0.4868, 0.5631, 0.7316], ["O", 0.5378, 0.1065, 0.6013], ["O", 0.655, 0.6922, 0.7679], ["O", 0.2978, 0.0167, 0.9566], ["N", 0.3449, 0.1927, 0.824], ["N", 0.9166, 0.0034, 0.6804], ["Si", 0.764, 0.7873, 0.7779], ["Si", 0.8288, 0.8519, 0.566], ["O", 0.6983, 0.5617, 0.4886], ["Si", 0.5844, 0.6807, 0.5694], ["N", 0.57, 0.7716, 0.6972], ["O", 0.2075, 0.1764, 0.8928], ["O", 0.1007, 0.4288, 0.6705], ["O", 0.1203, 0.2155, 0.6277], ["O", 0.0972, 0.1825, 0.7853], ["Si", 0.5017, 0.2197, 0.8168], ["O", 0.8961, 0.0656, 0.8187], ["O", 0.7956, 0.6632, 0.8463], ["Al", 0.2262, 0.265, 0.7911], ["O", 0.7556, 0.4751, 0.8051], ["O", 0.133, 0.4022, 0.8089], ["O", 0.5276, 0.6441, 0.9674], ["O", 0.7688, 0.2241, 0.6929], ["O", 0.6453, 0.1165, 0.425], ["N", 0.9066, 0.9031, 0.5201], ["O", 0.5053, 0.0597, 0.9106], ["O", 0.8225, 0.869, 0.8896], ["O", 0.5872, 0.102, 0.8088], ["O", 0.3238, 0.1104, 0.65], ["O", 0.3917, 0.7642, 0.64], ["O", 0.3967, 0.6155, 0.9008], ["Si", 0.066, 0.924, 0.5168], ["Si", 0.1891, 0.8862, 0.8582], ["O", 0.2056, 0.7778, 0.5935], ["Si", 0.69, 0.8679, 0.6998], ["O", 0.9261, 0.6426, 0.5001], ["Si", 0.5378, 0.7647, 0.6483], ["O", 0.7247, 0.9558, 0.5709], ["O", 0.6215, 0.6304, 0.4137], ["O", 0.885, 0.3791, 0.9851], ["Si", 0.7811, 0.6729, 0.5024], ["Si", 0.4205, 0.8202, 0.4731], ["O", 0.8825, 0.8745, 0.9896], ["N", 0.1041, 0.2692, 0.4539], ["N", 0.3154, 0.9588, 0.8785], ["Si", 0.178, 0.0962, 0.6562], ["Si", 0.8335, 0.2561, 0.7354], ["Si", 0.0699, 0.6489, 0.4882], ["Si", 0.6591, 0.3632, 0.7994], ["O", 0.1016, 0.0458, 0.4922], ["O", 0.7827, 0.4384, 0.8811], ["O", 0.1563, 0.2703, 0.5288], ["O", 0.1165, 0.0968, 0.4043], ["O", 0.9532, 0.3603, 0.51], ["O", 0.9275, 0.9663, 0.4402], ["Al", 0.8403, 0.0167, 0.9045], ["N", 0.5139, 0.3402, 0.7798], ["O", 0.738, 0.8793, 0.8131], ["Si", 0.5474, 0.5703, 0.4939], ["Si", 0.8567, 0.8933, 0.473], ["O", 0.7469, 0.275, 0.772], ["O", 0.841, 0.2427, 0.449], ["N", 0.4784, 0.9578, 0.4524], ["Si", 0.6539, 0.3674, 0.8893], ["Si", 0.0729, 0.407, 0.5342], ["N", 0.9448, 0.8425, 0.6067], ["O", 0.5615, 0.1464, 0.9759], ["Si", 0.3522, 0.8136, 0.5965], ["O", 0.7197, 0.0842, 0.8779], ["O", 0.9382, 0.4534, 0.4391], ["Si", 0.9745, 0.6706, 0.7287], ["N", 0.4729, 0.4872, 0.4612], ["Si", 0.7805, 0.0881, 0.6752], ["O", 0.9272, 0.3669, 0.7267], ["Si", 0.0326, 0.0575, 0.8015], ["Si", 0.0981, 0.8796, 0.6], ["Si", 0.0686, 0.1986, 0.9079], ["O", 0.6004, 0.6645, 0.6173], ["O", 0.6499, 0.6968, 0.9048], ["O", 0.6638, 0.0115, 0.6912], ["N", 0.1466, 0.0133, 0.8333], ["O", 0.543, 0.5625, 0.543], ["Si", 0.0046, 0.043, 0.7215], ["O", 0.5158, 0.721, 0.4871], ["Si", 0.3281, 0.7206, 0.7962], ["Si", 0.0871, 0.4226, 0.8561], ["O", 0.4581, 0.7652, 0.566], ["Al", 0.7301, 0.0361, 0.827], ["O", 0.7786, 0.8117, 0.664], ["O", 0.2379, 0.5242, 0.9545], ["O", 0.9808, 0.0857, 0.9062], ["O", 0.7685, 0.8767, 0.739], ["Al", 0.1964, 0.2606, 0.5804], ["N", 0.7671, 0.78, 0.4609], ["O", 0.124, 0.5324, 0.5142], ["O", 0.1342, 0.969, 0.6366], ["O", 0.2342, 0.7777, 0.8278], ["N", 0.6054, 0.3129, 0.8451], ["O", 0.7565, 0.0915, 0.6278], ["O", 0.9103, 0.3757, 0.6446], ["Si", 0.1839, 0.5014, 0.7738], ["O", 0.076, 0.8483, 0.8873], ["O", 0.2631, 0.3823, 0.7531], ["N", 0.7478, 0.0384, 0.9492], ["O", 0.0038, 0.7802, 0.6944], ["Si", 0.2616, 0.5563, 0.9088], ["O", 0.3132, 0.7673, 0.446], ["O", 0.0893, 0.5859, 0.7479], ["Si", 0.8299, 0.5205, 0.8443], ["Si", 0.6321, 0.1196, 0.9287], ["O", 0.6618, 0.2645, 0.9226], ["N", 0.4259, 0.7862, 0.7683], ["Si", 0.3842, 0.0313, 0.484], ["O", 0.1283, 0.1054, 0.7005], ["O", 0.9078, 0.6724, 0.913], ["Si", 0.7876, 0.7318, 0.8892], ["Si", 0.6487, 0.0111, 0.6085], ["O", 0.4501, 0.8446, 0.9434], ["O", 0.0684, 0.7493, 0.9623], ["Si", 0.5371, 0.6104, 0.9196], ["Si", 0.1728, 0.1788, 0.4887], ["O", 0.5723, 0.4717, 0.9113], ["Si", 0.9573, 0.3261, 0.4621], ["O", 0.0251, 0.3084, 0.8777]]}, "structure_after_r2scan": {"lattice_angstrom": [[10.99, 0.0, 0.0], [0.0, 10.99, 0.0], [0.0, 0.0, 33.651]], "sites_fractional": [["Si", 0.0032, 0.0038, 0.3984], ["Si", 0.18, 0.2281, 0.4085], ["Si", 0.0113, 0.5346, 0.4074], ["Si", 0.2234, 0.7104, 0.4121], ["Si", 0.5267, 0.0306, 0.4087], ["Si", 0.7441, 0.2178, 0.4098], ["Si", 0.514, 0.5185, 0.414], ["Si", 0.7212, 0.7339, 0.4097], ["Ge", 0.1127, 0.3854, 0.3664], ["Si", 0.3699, 0.1415, 0.3743], ["Ge", 0.126, 0.8555, 0.3685], ["Si", 0.3694, 0.6126, 0.3705], ["Ge", 0.625, 0.3711, 0.3747], ["Si", 0.8703, 0.1244, 0.3629], ["Ge", 0.6167, 0.8779, 0.3685], ["Si", 0.8711, 0.6378, 0.3686], ["Si", 0.9958, 0.2514, 0.3248], ["Ge", 0.2551, 0.0012, 0.3296], ["Si", 0.9965, 0.7473, 0.3253], ["Ge", 0.2515, 0.4982, 0.3252], ["Si", 0.4985, 0.2519, 0.3292], ["Ge", 0.7459, 0.9954, 0.3245], ["Si", 0.4909, 0.7454, 0.3281], ["Ge", 0.7497, 0.4976, 0.3289], ["Si", 0.1236, 0.1264, 0.2858], ["Si", 0.3764, 0.3736, 0.2858], ["Si", 0.1236, 0.6264, 0.2858], ["Si", 0.3764, 0.8736, 0.2858], ["Si", 0.6236, 0.1264, 0.2858], ["Si", 0.8764, 0.3736, 0.2858], ["Si", 0.6236, 0.6264, 0.2858], ["Si", 0.8764, 0.8736, 0.2858], ["Si", 0.9986, 0.0014, 0.2458], ["Si", 0.2514, 0.2486, 0.2458], ["Si", 0.9986, 0.5014, 0.2458], ["Si", 0.2514, 0.7486, 0.2458], ["Si", 0.4986, 0.0014, 0.2458], ["Si", 0.7514, 0.2486, 0.2458], ["Si", 0.4986, 0.5014, 0.2458], ["Si", 0.7514, 0.7486, 0.2458], ["Ge", 0.1236, 0.3736, 0.205], ["Si", 0.3764, 0.1264, 0.205], ["Ge", 0.1236, 0.8736, 0.205], ["Si", 0.3764, 0.6264, 0.205], ["Ge", 0.6236, 0.3736, 0.205], ["Si", 0.8764, 0.1264, 0.205], ["Ge", 0.6236, 0.8736, 0.205], ["Si", 0.8764, 0.6264, 0.205], ["Si", 0.9986, 0.2486, 0.1633], ["Ge", 0.2514, 0.0014, 0.1633], ["Si", 0.9986, 0.7486, 0.1633], ["Ge", 0.2514, 0.5014, 0.1633], ["Si", 0.4986, 0.2486, 0.1633], ["Ge", 0.7514, 0.0014, 0.1633], ["Si", 0.4986, 0.7486, 0.1633], ["Ge", 0.7514, 0.5014, 0.1633], ["Si", 0.1236, 0.1264, 0.1225], ["Si", 0.3764, 0.3736, 0.1225], ["Si", 0.1236, 0.6264, 0.1225], ["Si", 0.3764, 0.8736, 0.1225], ["Si", 0.6236, 0.1264, 0.1225], ["Si", 0.8764, 0.3736, 0.1225], ["Si", 0.6236, 0.6264, 0.1225], ["Si", 0.8764, 0.8736, 0.1225], ["Si", 0.999, 0.0066, 0.0826], ["Si", 0.2455, 0.2519, 0.0842], ["Si", 0.005, 0.4977, 0.0818], ["Si", 0.2534, 0.7463, 0.0821], ["Si", 0.5043, 0.9921, 0.0821], ["Si", 0.7567, 0.247, 0.0818], ["Si", 0.4996, 0.5065, 0.0808], ["Si", 0.7465, 0.7501, 0.0805], ["Ge", 0.13, 0.3734, 0.0392], ["Si", 0.3874, 0.1379, 0.0489], ["Ge", 0.1251, 0.8764, 0.0431], ["Si", 0.3731, 0.6294, 0.0378], ["Ge", 0.6162, 0.3639, 0.0414], ["Si", 0.8835, 0.1307, 0.039], ["Ge", 0.618, 0.8683, 0.0346], ["Si", 0.8878, 0.6347, 0.0421], ["Si", 0.9899, 0.2731, 0.9964], ["Ge", 0.2641, 0.0142, 0.0096], ["Si", 0.9857, 0.7804, 0.0009], ["Ge", 0.2952, 0.4589, 0.999], ["Si", 0.4845, 0.2461, 0.999], ["Ge", 0.7673, 0.9913, 0.9994], ["Si", 0.4823, 0.7492, 0.9894], ["Ge", 0.7839, 0.4694, 0.0125], ["O", 0.1022, 0.9606, 0.5608], ["Si", 0.033, 0.721, 0.9151], ["O", 0.1384, 0.6344, 0.8988], ["Al", 0.4082, 0.4521, 0.7619], ["Si", 0.2579, 0.0838, 0.8574], ["Si", 0.5194, 0.6928, 0.7422], ["O", 0.3454, 0.9528, 0.5919], ["N", 0.1052, 0.6299, 0.4375], ["N", 0.3954, 0.3494, 0.9796], ["O", 0.2141, 0.4419, 0.8778], ["O", 0.9035, 0.5718, 0.6962], ["N", 0.2997, 0.5629, 0.7906], ["N", 0.7309, 0.7257, 0.5481], ["O", 0.3236, 0.1876, 0.5781], ["O", 0.1067, 0.7878, 0.5011], ["Si", 0.3842, 0.0863, 0.6062], ["O", 0.9116, 0.1361, 0.7425], ["N", 0.3103, 0.1599, 0.478], ["Si", 0.0442, 0.357, 0.6301], ["O", 0.8886, 0.7041, 0.7668], ["O", 0.0353, 0.9596, 0.7606], ["O", 0.347, 0.9087, 0.5074], ["N", 0.0877, 0.3924, 0.5838], ["Si", 0.9116, 0.8503, 0.6619], ["Si", 0.3827, 0.9578, 0.9265], ["O", 0.5747, 0.8906, 0.6287], ["Si", 0.9493, 0.437, 0.687], ["O", 0.9706, 0.5075, 0.8464], ["O", 0.061, 0.235, 0.9561], ["O", 0.4788, 0.5551, 0.7308], ["O", 0.5295, 0.1007, 0.6008], ["O", 0.6487, 0.6822, 0.7671], ["O", 0.2862, 0.0197, 0.9588], ["N", 0.3388, 0.1811, 0.825], ["N", 0.9097, 0.9973, 0.6812], ["Si", 0.7564, 0.7783, 0.7775], ["Si", 0.8228, 0.8489, 0.5657], ["O", 0.6943, 0.5608, 0.4874], ["Si", 0.5798, 0.678, 0.5682], ["N", 0.5626, 0.7642, 0.6967], ["O", 0.2013, 0.1663, 0.8938], ["O", 0.0935, 0.4243, 0.6705], ["O", 0.1131, 0.2108, 0.628], ["O", 0.0904, 0.1751, 0.7885], ["Si", 0.495, 0.2089, 0.8162], ["O", 0.8885, 0.0541, 0.8194], ["O", 0.7884, 0.6523, 0.847], ["Al", 0.2204, 0.2566, 0.7925], ["O", 0.7473, 0.4659, 0.8057], ["O", 0.1268, 0.3955, 0.8097], ["O", 0.5357, 0.6292, 0.9662], ["O", 0.764, 0.2173, 0.6928], ["O", 0.6425, 0.1158, 0.4244], ["N", 0.9006, 0.9011, 0.5202], ["O", 0.4994, 0.0373, 0.9142], ["O", 0.8142, 0.8622, 0.8894], ["O", 0.5804, 0.0903, 0.8084], ["O", 0.3177, 0.1058, 0.65], ["O", 0.3854, 0.7548, 0.6391], ["O", 0.3856, 0.6147, 0.9034], ["Si", 0.0597, 0.9222, 0.5172], ["Si", 0.1821, 0.8742, 0.8594], ["O", 0.1983, 0.7727, 0.5929], ["Si", 0.6821, 0.8614, 0.6998], ["O", 0.9216, 0.6405, 0.4992], ["Si", 0.5315, 0.7584, 0.6476], ["O", 0.7173, 0.9516, 0.5708], ["O", 0.618, 0.6304, 0.4131], ["O", 0.8851, 0.3751, 0.9857], ["Si", 0.7769, 0.6717, 0.5012], ["Si", 0.4189, 0.8222, 0.4729], ["O", 0.8794, 0.872, 0.9894], ["N", 0.0956, 0.2678, 0.4533], ["N", 0.3048, 0.9461, 0.8825], ["Si", 0.1721, 0.0915, 0.6565], ["Si", 0.8277, 0.2507, 0.7351], ["Si", 0.0657, 0.6471, 0.4878], ["Si", 0.6506, 0.3545, 0.7988], ["O", 0.0941, 0.0453, 0.4931], ["O", 0.7756, 0.4259, 0.8817], ["O", 0.1497, 0.2688, 0.5281], ["O", 0.121, 0.09, 0.4075], ["O", 0.9462, 0.3592, 0.5099], ["O", 0.9264, 0.9633, 0.4403], ["Al", 0.8331, 0.0097, 0.9047], ["N", 0.5055, 0.3311, 0.7794], ["O", 0.73, 0.8682, 0.8133], ["Si", 0.5436, 0.5702, 0.4926], ["Si", 0.8515, 0.8931, 0.4729], ["O", 0.7386, 0.2684, 0.7711], ["O", 0.8329, 0.2453, 0.4491], ["N", 0.4744, 0.9597, 0.4519], ["Si", 0.6445, 0.3565, 0.888], ["Si", 0.0661, 0.4047, 0.5341], ["N", 0.9384, 0.8394, 0.6067], ["O", 0.5538, 0.1389, 0.9766], ["Si", 0.3452, 0.8065, 0.596], ["O", 0.7085, 0.0747, 0.8787], ["O", 0.9328, 0.4545, 0.4392], ["Si", 0.9679, 0.6637, 0.7287], ["N", 0.4695, 0.4883, 0.46], ["Si", 0.7735, 0.081, 0.6755], ["O", 0.9197, 0.3628, 0.7265], ["Si", 0.0264, 0.0481, 0.8027], ["Si", 0.092, 0.8758, 0.6001], ["Si", 0.0626, 0.1906, 0.9088], ["O", 0.5953, 0.6603, 0.6161], ["O", 0.6368, 0.6943, 0.9028], ["O", 0.6568, 0.0054, 0.6919], ["N", 0.1422, 0.0008, 0.834], ["O", 0.5393, 0.5605, 0.5417], ["Si", 0.9989, 0.0383, 0.7219], ["O", 0.5135, 0.7225, 0.4869], ["Si", 0.3226, 0.7122, 0.7961], ["Si", 0.0817, 0.4159, 0.857], ["O", 0.4517, 0.7604, 0.5653], ["Al", 0.7218, 0.0252, 0.8275], ["O", 0.772, 0.8072, 0.664], ["O", 0.2267, 0.5174, 0.9554], ["O", 0.9739, 0.0785, 0.9059], ["O", 0.76, 0.8688, 0.7391], ["Al", 0.1868, 0.2541, 0.5797], ["N", 0.7636, 0.7788, 0.46], ["O", 0.118, 0.5307, 0.5145], ["O", 0.1282, 0.964, 0.637], ["O", 0.2316, 0.7663, 0.8293], ["N", 0.5999, 0.3008, 0.8441], ["O", 0.7483, 0.0846, 0.6283], ["O", 0.9028, 0.371, 0.6443], ["Si", 0.1765, 0.4922, 0.7739], ["O", 0.0663, 0.8366, 0.8872], ["O", 0.2546, 0.3725, 0.7534], ["N", 0.7439, 0.0351, 0.9498], ["O", 0.9975, 0.7739, 0.6946], ["Si", 0.252, 0.5485, 0.9097], ["O", 0.3096, 0.769, 0.4466], ["O", 0.0813, 0.5769, 0.7479], ["Si", 0.822, 0.5094, 0.845], ["Si", 0.6249, 0.1094, 0.9288], ["O", 0.6433, 0.2565, 0.9224], ["N", 0.4218, 0.7786, 0.7689], ["Si", 0.3756, 0.0317, 0.4822], ["O", 0.1226, 0.0999, 0.7008], ["O", 0.895, 0.6657, 0.9147], ["Si", 0.778, 0.725, 0.889], ["Si", 0.6405, 0.006, 0.6084], ["O", 0.4245, 0.8374, 0.9547], ["O", 0.0631, 0.7438, 0.9621], ["Si", 0.5298, 0.6016, 0.9179], ["Si", 0.1641, 0.1775, 0.488], ["O", 0.5593, 0.4651, 0.9059], ["Si", 0.9506, 0.3268, 0.4619], ["O", 0.0208, 0.3028, 0.8796]]}, "definitions": "The barrier for holes is the channel's valence edge less the insulator's, and that for electrons is the insulator's conduction edge less the channel's. By our own rule, the glass's valence edge passes over one filled level for every 20 anions, which in oxides usually puts it 0.2 to 0.7 eV under the highest, and with nitrogen can put it further. Its conduction edge passes over up to as many empty levels that are spread over fewer than ten atoms.", "notes_on_the_results": {"why_null": "Most of this design's stacks have no gap, so charge can cross their interfaces and pin the line-up. The mean barriers are left null, as are those of each stack with no gap."}, "run_times": ["r²SCAN and HSE06 on the channel's crystal in our DFT code (8 atoms): 120 s on 16 vCPUs (Intel Xeon).", "melt, quench and vibrations of the glass with PET-MAD, 6 runs (119 atoms): 1,418 to 2,712 s each on 4 vCPUs (AMD EPYC, Intel Xeon).", "r²SCAN relaxation of the glass in our DFT code, 6 runs (119 atoms): 96 to 355 s each on 16 vCPUs (AMD EPYC, Intel Xeon).", "levels of the glass in our DFT code, once with HSE06 and twice with dielectric-dependent PBE0, 6 runs (119 atoms): 161 to 348 s each on 16 vCPUs (AMD EPYC, Intel Xeon).", "melt and quench of the insulator on the channel with PET-MAD, 10 runs (241 atoms): 651 to 1,617 s each on 16 vCPUs (AMD EPYC, Intel Xeon).", "r²SCAN relaxation of the stack in our DFT code, 10 runs (241 atoms): 133 to 693 s each on 16 vCPUs (Intel Xeon)."]}